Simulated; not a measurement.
{"formula": "Ra2YbSnO6", "space_group": "Fm-3m", "property": "magnetic ground state among collinear orders", "method": {"name": "r²SCAN", "program": "dft", "known_error": "On compounds of Ce, Yb and the actinides in our tests, it told rightly whether a magnet has a net moment or is an antiferromagnet in 29 of 41, and gave moments to 30 of 43 that have no magnetic order."}, "notes": ["The moments are spins alone, and a site's is that within a sphere whose radius is about 0.4 of its atom's shortest bond.", "The values with spin–orbit coupling rest on a further run, with no atom moved and the spins started along c. All the others leave it out.", "Nearly all the compounds of Ra from which the hull is built are copies of like elements' compounds, so a missing competing phase is likelier than usual.", "r²SCAN binds trivalent Yb too weakly, by about 0.6 eV for each Yb atom beyond its usual error, and divalent YbCl₂ by 0.4, in our tests against measurement. It also puts Yb's filled 4f levels too high, which narrows the gap of a compound of divalent Yb or closes it.", "r²SCAN can give a metal moments that are too large, or that the real one lacks, and can choose the wrong order."], "caution": "Some of these results are doubtful; see the notes after them.", "values": {"magnetic_order": "antiferromagnetic", "kind_of_order_is_decided_in_this_method": true, "net_moment_μB_per_formula_unit": 0.0, "site_moments_μB": {"Yb": [1.09, -1.09], "O": [0.1, -0.1]}, "with_spin_orbit": {"sizes_of_spin_moments_μB": {"Yb": 1.01}}, "without_it_on_the_same_k_points": {"sizes_of_spin_moments_μB": {"Yb": 1.09}}, "list_of_orders": [{"order": "the ground state's order (spins opposed in half of the Yb–Yb pairs at 6.02 Å)", "energy_meV_per_magnetic_atom": -3.4}, {"order": "parallel spins", "energy_meV_per_magnetic_atom": 0}, {"order": "spins opposed in 2/3 of the Yb–Yb pairs at 6.02 Å", "energy_meV_per_magnetic_atom": 19.7}]}, "structure": {"cell": {"a": 8.502}, "sites": [["Ra", "8c", 0.25, 0.25, 0.25], ["Yb", "4a", 0, 0, 0], ["Sn", "4b", 0.5, 0.5, 0.5], ["O", "24e", 0.2554, 0, 0]], "relaxed_in": "r²SCAN", "starting_structure": "a guess, made by putting other elements into another crystal's structure, with its cell estimated from like compounds, by learned potentials and a fit to DFT's volumes"}, "ground_state": {"method": "r²SCAN", "program": "dft", "energy_above_hull_meV_per_atom": 3}, "notes_on_the_results": {"notes": ["By their coarse meshes of k-points, the list's energies can be several meV off.", "Spins are opposed in half of the Yb–Yb pairs at 6.01 Å and in all at 8.50 Å. The spins form alternating (111) layers, 4.9 Å apart. With its spins parallel, the net moment is 2.00 μB per formula unit, which counts the spin outside the spheres too.", "This is the lowest state found from 11 collinear starts. The list's distances and energies, per Yb, are from rougher runs with fewer k-points, on one structure close to the final one. With the two compared states relaxed and with the full k-points, this state lies 4.6 meV per Yb below parallel spins.", "The starting structure's symmetry leaves electrons in a partly filled degenerate level, so strains that split it were tried too, and led to this state. Parallel spins weren't found with the same distortion, so the small difference between the two may hold more than a coupling of the spins.", "Spin–orbit coupling, which the search of orders leaves out, splits an f shell's levels by itself, so the real crystal may gain nothing by distorting.", "A distortion to a lower symmetry strains the crystal by up to 0.2% and shifts atoms by up to 0.01 Å, which is averaged out in the structure that is given. Before that averaging, Yb has 6 O (4 at 2.16 and 2 at 2.19 Å).", "With an open 4f shell on Yb, the crystal may really have a gap: in our tests r²SCAN left none in NaYbS₂, to which HSE06 gave 2.2 eV."]}}